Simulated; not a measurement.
{"material": "amorphous SiO₂/largely crystalline HfO₂ with an oxide layer of 75% Th and 25% Ba", "family": "dipole layers between amorphous silica and largely crystalline hafnia", "design": {"dopant": "Th", "codopant": "Ba", "share": 25}, "added_cations_1e14_per_cm2": {"Ba": 1.81, "Th": 5.44}, "method": "Learned potentials made this structure. NEP89 quenched the two films, and PET-MAD relaxed them, and then, with every mass set to 25 u, melted the middle of the stack at 5000 K, held it at 3200 K for 4.5 ps, cooled it to 1400 K in 9 ps and then to 100 K, and relaxed it. r²SCAN at 500 eV (PAW, Γ point, dipole correction) then relaxed it for up to 12 steps, towards 0.12 eV/Å. Atoms tagged 0 stayed where the potentials put them, and those tagged 2 moved as one body. The undoped stacks' and crystalline oxides' values were calculated beforehand in the DFT code, with the same PAW files. A threshold shift is the vacuum step of a blank, which is the same stack with a layer of HfO₂, less this stack's.", "check_against_measurements": "This method missed its check: for six elements, differences between mean shifts were 0.32 V off, where 0.25 was allowed and predicting no change gives 0.44. That supports a large change's direction, and not its size. The other quantities are unchecked. No measured shift was compared for Ba. No measured shift was compared for Th.", "limits": "There is no silicon channel, gate metal or fixed charge, and the layer was put at the interface by hand. The potentials have no explicit long-range electrostatics. PET-MAD's energies favour large dipoles more than r²SCAN's do, so it probably exaggerates differences between layers. The slab's free faces can set its gap. The melt's height is fixed by an assumed volume for each oxide, which the added thickness mostly repeats.", "note": "This is one small glass. Its step scatters from glass to glass by 0.6 to 1.2 V, depending on the layer, so only the mean of many is a prediction. A state's shares are as the DFT code divides it among the atoms, and another division would give other shares.", "zero_of_the_shifts": "The blank only adds HfO₂ to HfO₂, which should shift nothing, yet its vacuum step lies 0.26 ± 0.05 V from that of the stack with no layer, for an unknown cause. So the zero of these shifts is unsure by about that much, and those from the blank were mostly more negative than the measured ones.", "threshold_shift_of_all_cells_V": {"mean": -0.793, "standard_error": 0.072, "cells": 128, "mean_from_the_stack_with_no_layer": -0.529}, "r2SCAN": {"vacuum_step_hafnia_less_silica_eV": -1.103, "slab_gap_eV": 4.406, "highest_filled_state_shares": {"Si": 0.0, "O": 0.87, "Hf": 0.03, "Th": 0.1, "Ba": 0.0}, "lowest_empty_state_shares": {"Si": 0.0, "O": 0.43, "Hf": 0.49, "Th": 0.07, "Ba": 0.0}, "threshold_shift_V": -0.871, "largest_force_left_eV_per_angstrom": 0.115, "dopants": {"Ba": {"effective_coordination_number": 5.74, "oxygen_bond_angstrom": 2.697, "share_of_its_oxygens_on_Si": 0.91, "share_of_its_oxygens_on_Hf": 0.0}, "Th": {"effective_coordination_number": 5.49, "oxygen_bond_angstrom": 2.339, "share_of_its_oxygens_on_Si": 0.43, "share_of_its_oxygens_on_Hf": 0.46}}, "Si_O_Si_bridges": 41, "oxygens_on_one_Si": 14, "O_O_bonds": 0}, "structure_from_the_learned_potentials": {"cell_angstrom": [10.5, 10.5, 30.0], "elements": "Si Si O O O Si O Si Si O O Si O O Si O O O O O O Si O O Si Si Si Si O O O Si O O O O Si O Si O O O O O Si O O O Si O O Si O Si O O Si O O O Si O Si O O O O O Si O Si O O O O Hf O Hf O Hf O O Hf O Hf Hf O O Hf O O O Hf O Hf O Hf O O O Hf O Hf O Hf Hf O Hf O O O O O O O O O O O O Hf O O O O Hf Hf O O Hf O O O Hf Hf Hf O Hf O O Hf O O O O O O O O O Th O Th O Ba O Ba Th O O Th O O O Th Th", "tags": "0110110001000111101101101011110110011101111111001001001110100000110001002121111122221222211212122111112211122121112121212212121212222122211122111111111111111111111111", "positions_angstrom": [[5.265, 9.789, 6.392], [7.595, 5.752, 9.505], [9.502, 4.343, 14.227], [4.364, 3.748, 6.796], [8.695, 5.212, 10.591], [1.866, 5.721, 12.264], [2.082, 4.79, 7.447], [4.171, 7.804, 8.405], [0.012, 1.104, 7.118], [0.797, 10.027, 11.134], [4.382, 6.175, 8.124], [0.307, 8.926, 6.127], [2.952, 1.602, 7.601], [7.949, 2.23, 13.012], [9.741, 9.557, 11.142], [10.386, 6.185, 15.856], [7.353, 7.409, 13.238], [5.263, 8.869, 7.769], [9.755, 2.87, 11.15], [8.827, 0.416, 11.162], [6.665, 4.502, 8.917], [3.67, 8.064, 11.482], [1.78, 2.925, 9.349], [0.81, 10.486, 6.23], [8.4, 1.964, 11.497], [8.231, 9.89, 6.364], [3.907, 10.377, 17.519], [6.387, 6.801, 12.119], [3.218, 4.858, 12.567], [2.345, 1.462, 12.309], [0.596, 0.721, 8.617], [1.638, 9.862, 15.735], [0.847, 4.935, 11.297], [3.448, 6.298, 5.756], [4.139, 8.991, 5.466], [9.612, 8.87, 12.598], [2.246, 0.176, 11.415], [5.99, 5.306, 12.618], [2.056, 1.378, 8.935], [2.4, 7.094, 11.612], [9.369, 8.493, 9.937], [2.295, 10.221, 17.247], [6.731, 6.748, 10.509], [2.356, 0.287, 14.69], [10.065, 4.341, 10.516], [4.95, 3.318, 13.832], [1.498, 8.148, 5.336], [10.365, 4.466, 8.923], [0.344, 5.129, 14.692], [6.758, 9.815, 5.705], [2.825, 8.132, 7.546], [6.059, 3.258, 9.836], [8.307, 6.558, 8.216], [2.994, 7.885, 5.939], [4.087, 8.116, 9.95], [2.885, 0.47, 9.942], [4.748, 4.252, 12.517], [8.932, 0.849, 6.755], [3.267, 9.529, 12.031], [9.318, 9.075, 5.438], [3.603, 5.219, 7.016], [0.397, 2.699, 7.008], [4.455, 2.186, 7.403], [5.073, 0.924, 6.566], [7.269, 2.394, 10.434], [5.002, 3.598, 11.035], [5.297, 2.321, 8.802], [10.45, 8.149, 7.545], [1.056, 3.74, 8.117], [4.996, 7.691, 12.339], [9.045, 8.014, 8.375], [8.076, 9.159, 7.797], [2.144, 5.428, 24.604], [7.257, 4.057, 19.184], [9.14, 5.428, 24.601], [9.172, 8.154, 19.475], [7.594, 6.782, 18.895], [3.867, 5.36, 20.581], [2.26, 6.608, 20.097], [7.373, 0.47, 20.542], [9.133, 2.619, 24.66], [2.138, 0.178, 24.61], [0.391, 1.47, 24.238], [0.394, 0.216, 22.655], [9.094, 2.962, 19.164], [9.146, 9.307, 23.141], [9.144, 0.179, 24.612], [0.39, 2.942, 22.852], [3.892, 6.718, 24.237], [5.623, 1.544, 20.507], [3.984, 3.942, 19.057], [5.641, 7.868, 24.664], [7.35, 5.504, 20.579], [5.637, 0.178, 24.597], [8.859, 6.036, 17.249], [7.399, 0.211, 22.654], [2.142, 4.056, 23.133], [9.121, 4.27, 20.913], [2.141, 4.235, 21.008], [9.088, 1.582, 20.726], [5.733, 2.788, 18.741], [5.627, 9.503, 20.937], [9.137, 4.053, 23.135], [7.378, 5.464, 22.654], [0.412, 5.529, 20.517], [3.869, 0.23, 20.51], [4.522, 6.072, 15.038], [5.634, 4.058, 23.137], [2.144, 2.62, 24.661], [5.46, 6.713, 20.416], [2.142, 7.87, 24.663], [9.192, 6.769, 20.927], [2.418, 2.724, 17.047], [10.299, 1.364, 18.54], [7.396, 8.188, 22.852], [7.494, 1.558, 18.622], [5.637, 5.426, 24.615], [9.129, 9.563, 21.005], [3.88, 0.209, 22.649], [8.807, 4.057, 17.155], [5.642, 9.3, 23.133], [5.634, 2.618, 24.661], [2.64, 5.716, 17.385], [3.893, 8.185, 22.844], [7.482, 9.46, 19.032], [3.886, 1.469, 24.23], [2.133, 3.009, 18.902], [3.889, 2.932, 22.836], [5.637, 4.328, 21.09], [7.391, 6.718, 24.239], [0.394, 8.188, 22.842], [0.396, 5.466, 22.65], [7.384, 2.938, 22.842], [0.396, 0.285, 20.409], [0.394, 6.722, 24.232], [2.143, 9.306, 23.135], [3.896, 5.462, 22.653], [5.842, 8.178, 19.178], [2.176, 9.654, 21.038], [4.262, 1.197, 18.407], [7.387, 1.472, 24.233], [9.147, 7.868, 24.664], [10.409, 6.54, 18.732], [7.626, 9.287, 15.333], [9.163, 8.22, 17.236], [4.03, 9.306, 18.85], [7.588, 6.29, 15.746], [4.821, 9.993, 16.269], [2.162, 1.451, 20.146], [0.007, 10.142, 15.589], [9.255, 8.057, 14.549], [0.918, 6.162, 13.526], [8.774, 0.083, 17.071], [0.403, 3.996, 19.106], [4.551, 0.766, 13.734], [5.731, 3.258, 16.754], [0.382, 1.877, 13.881], [5.738, 7.753, 15.41], [5.244, 7.429, 17.489], [8.389, 1.712, 15.69], [7.541, 3.556, 15.068], [1.773, 8.256, 15.758], [0.336, 9.254, 19.089], [1.524, 4.082, 14.902], [3.599, 4.288, 15.963], [1.908, 7.596, 17.965]]}, "structure_after_r2SCAN": {"cell_angstrom": [10.5, 10.5, 30.0], "elements": "Si Si O O O Si O Si Si O O Si O O Si O O O O O O Si O O Si Si Si Si O O O Si O O O O Si O Si O O O O O Si O O O Si O O Si O Si O O Si O O O Si O Si O O O O O Si O Si O O O O Hf O Hf O Hf O O Hf O Hf Hf O O Hf O O O Hf O Hf O Hf O O O Hf O Hf O Hf Hf O Hf O O O O O O O O O O O O Hf O O O O Hf Hf O O Hf O O O Hf Hf Hf O Hf O O Hf O O O O O O O O O Th O Th O Ba O Ba Th O O Th O O O Th Th", "tags": "0110110001000111101101101011110110011101111111001001001110100000110001002121111122221222211212122111112211122121112121212212121212222122211122111111111111111111111111", "positions_angstrom": [[5.265, 9.789, 6.392], [7.612, 5.726, 9.478], [9.507, 3.937, 14.167], [4.364, 3.748, 6.796], [8.689, 5.189, 10.591], [1.894, 5.585, 12.28], [2.082, 4.79, 7.447], [4.171, 7.804, 8.405], [0.012, 1.104, 7.118], [0.875, 9.943, 11.134], [4.382, 6.175, 8.124], [0.307, 8.926, 6.127], [2.952, 1.602, 7.601], [7.861, 2.102, 12.865], [9.816, 9.477, 11.155], [10.382, 5.662, 15.886], [7.5, 7.147, 13.11], [5.263, 8.869, 7.769], [9.789, 2.857, 11.144], [8.934, 0.359, 11.142], [6.665, 4.502, 8.917], [3.71, 7.997, 11.525], [1.784, 2.924, 9.343], [0.81, 10.486, 6.23], [8.449, 1.9, 11.394], [8.231, 9.89, 6.364], [3.786, 9.778, 17.39], [6.419, 6.683, 12.047], [3.207, 4.649, 12.444], [2.397, 1.38, 12.364], [0.596, 0.721, 8.617], [1.461, 9.44, 15.578], [0.87, 4.986, 11.195], [3.448, 6.298, 5.756], [4.139, 8.991, 5.466], [9.69, 8.779, 12.605], [2.309, 0.132, 11.417], [5.908, 5.248, 12.602], [2.056, 1.378, 8.935], [2.47, 7.033, 11.844], [9.394, 8.453, 9.936], [2.176, 9.594, 17.08], [6.703, 6.706, 10.444], [2.246, -0.194, 14.539], [10.072, 4.332, 10.51], [4.972, 3.131, 13.775], [1.498, 8.148, 5.336], [10.365, 4.466, 8.923], [0.344, 4.699, 14.643], [6.758, 9.815, 5.705], [2.825, 8.132, 7.546], [6.138, 3.209, 9.802], [8.307, 6.558, 8.216], [2.994, 7.885, 5.939], [4.028, 8.019, 9.963], [2.899, 0.479, 9.939], [4.746, 4.102, 12.495], [8.932, 0.849, 6.755], [3.358, 9.492, 11.995], [9.318, 9.075, 5.438], [3.603, 5.219, 7.016], [0.397, 2.699, 7.008], [4.455, 2.186, 7.403], [5.073, 0.924, 6.566], [7.399, 2.322, 10.248], [5.128, 3.464, 11.046], [5.297, 2.321, 8.802], [10.45, 8.149, 7.545], [1.056, 3.74, 8.117], [5.09, 7.659, 12.336], [9.045, 8.014, 8.375], [8.076, 9.159, 7.797], [1.976, 4.817, 24.47], [7.098, 3.491, 19.062], [8.971, 4.817, 24.466], [9.008, 7.584, 19.403], [7.461, 6.221, 18.777], [3.666, 4.788, 20.43], [2.047, 6.012, 19.951], [7.209, -0.106, 20.421], [8.964, 2.008, 24.526], [1.97, -0.433, 24.476], [0.222, 0.859, 24.104], [0.226, -0.395, 22.52], [8.946, 2.42, 19.045], [8.978, 8.696, 23.006], [8.976, -0.432, 24.477], [0.222, 2.331, 22.717], [3.723, 6.107, 24.102], [5.447, 0.946, 20.385], [3.798, 3.384, 18.893], [5.473, 7.257, 24.529], [7.168, 4.921, 20.45], [5.469, -0.434, 24.462], [8.707, 5.526, 17.136], [7.231, -0.4, 22.52], [1.974, 3.444, 22.998], [8.955, 3.682, 20.779], [1.983, 3.629, 20.886], [8.925, 1.0, 20.603], [5.566, 2.232, 18.654], [5.467, 8.899, 20.806], [8.969, 3.442, 23.0], [7.209, 4.853, 22.52], [0.274, 4.94, 20.4], [3.709, -0.389, 20.38], [4.339, 5.719, 14.94], [5.466, 3.447, 23.002], [1.976, 2.009, 24.526], [5.282, 6.1, 20.22], [1.973, 7.259, 24.528], [9.01, 6.198, 20.841], [2.304, 2.211, 16.864], [10.158, 0.806, 18.424], [7.228, 7.577, 22.717], [7.318, 1.003, 18.514], [5.469, 4.815, 24.48], [8.954, 8.99, 20.894], [3.711, -0.402, 22.514], [8.693, 3.554, 17.083], [5.474, 8.688, 22.999], [5.466, 2.007, 24.526], [2.542, 5.28, 17.298], [3.724, 7.574, 22.709], [7.339, 8.889, 18.904], [3.718, 0.858, 24.096], [1.97, 2.398, 18.719], [3.72, 2.321, 22.701], [5.451, 3.721, 20.94], [7.223, 6.106, 24.104], [0.226, 7.577, 22.707], [0.228, 4.854, 22.515], [7.216, 2.327, 22.707], [0.246, -0.281, 20.289], [0.226, 6.111, 24.098], [1.975, 8.695, 23.0], [3.728, 4.85, 22.518], [5.705, 7.596, 19.025], [2.027, 9.063, 20.918], [4.112, 0.615, 18.253], [7.219, 0.861, 24.098], [8.978, 7.257, 24.529], [10.203, 5.93, 18.657], [7.616, 8.768, 15.294], [9.168, 7.669, 17.116], [3.896, 8.704, 18.689], [7.492, 5.692, 15.575], [4.702, 9.456, 16.12], [2.017, 0.843, 19.979], [-0.141, 9.851, 15.513], [9.402, 7.669, 14.463], [0.873, 5.842, 13.544], [8.551, -0.394, 16.943], [0.266, 3.408, 18.988], [4.504, 0.543, 13.864], [5.586, 2.743, 16.666], [0.294, 1.497, 13.832], [5.735, 7.292, 15.194], [5.29, 6.941, 17.272], [8.134, 1.234, 15.556], [7.451, 3.165, 14.964], [1.315, 7.833, 15.464], [0.196, 8.659, 19.025], [1.564, 3.692, 14.766], [3.563, 3.892, 15.939], [1.51, 7.044, 17.728]]}, "run_times": ["melt and quench of 2 cells with the learned potential PET-MAD, 64 runs (166 atoms): 2,287 to 4,981 s each on 4 vCPUs (AMD EPYC, Intel Xeon).", "r²SCAN relaxation, 128 runs (166 atoms): 161 to 1,592 s each on 16 vCPUs (AMD EPYC, Intel Xeon).", "HSE06 single point, 4 runs (166 atoms): 442 to 631 s each on 16 vCPUs (AMD EPYC)."]}